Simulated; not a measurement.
{"formula": "Pb3Zr2TiO9", "space_group": "P3m1", "property": "electric field gradients and quadrupole couplings", "method": {"name": "r²SCAN", "program": "dft", "known_error": "In our tests on 74 crystals, 83 quadrupole couplings of various elements lay typically 10% from the measured ones, and within 25% four times in five, though small ones can be far off."}, "notes": ["The gradients are for atoms at rest. Vzz is the tensor's principal value of largest size. A coupling is the size of eQVzz/h, for the isotope's tabulated quadrupole moment Q (Stone, IAEA, INDC(NDS)-0833, 2021). A site's number counts its element's sites in the structure's order.", "Spin–orbit coupling is left out, which can move the gradients at and beside Pb. In our tests it moved some heavy elements' by next to nothing, and Bi's in Bi₂Se₃ by over half.", "We haven't compared a gradient at Pb1, Pb2 and Pb3 with measurement, so the known error doesn't cover it.", "The remaining notes are on the crystal's structure and ground state.", "In a wide-gap oxide of Ti, V, Nb, Ta, Mo or W, the gap in r²SCAN is typically 0 to 15% below the measured edge of absorption, by our tests.", "With spin–orbit coupling a gap in r²SCAN is usually too narrow, so it needn't be nearer the real one than the gap without."], "values": {"sites": {"Pb1": {"Vzz_1e21_V_per_m2": -23.2, "asymmetry": 0.0}, "Pb2": {"Vzz_1e21_V_per_m2": -21.3, "asymmetry": 0.0}, "Pb3": {"Vzz_1e21_V_per_m2": -28.6, "asymmetry": 0.0}, "Zr1": {"Vzz_1e21_V_per_m2": 1.74, "asymmetry": 0.0, "isotope": "91Zr", "quadrupole_coupling_size_MHz": 7.42, "highest_NQR_line_MHz": 2.23}, "Zr2": {"Vzz_1e21_V_per_m2": 2.62, "asymmetry": 0.0, "isotope": "91Zr", "quadrupole_coupling_size_MHz": 11.1, "highest_NQR_line_MHz": 3.34}, "Ti": {"Vzz_1e21_V_per_m2": 2.35, "asymmetry": 0.0, "Vzz_axis": "along c", "isotope": "49Ti", "quadrupole_coupling_size_MHz": 14.0, "highest_NQR_line_MHz": 3.0}, "O1": {"Vzz_1e21_V_per_m2": 2.07, "asymmetry": 0.54, "isotope": "17O", "quadrupole_coupling_size_MHz": 1.28, "highest_NQR_line_MHz": 0.365}, "O2": {"Vzz_1e21_V_per_m2": 1.08, "asymmetry": 0.71, "isotope": "17O", "quadrupole_coupling_size_MHz": 0.666, "highest_NQR_line_MHz": 0.185}, "O3": {"Vzz_1e21_V_per_m2": 1.47, "asymmetry": 0.07, "isotope": "17O", "quadrupole_coupling_size_MHz": 0.908, "highest_NQR_line_MHz": 0.272}}}, "structure": {"cell": {"a": 5.787, "c": 7.201}, "sites": [["Pb", "1a", 0, 0, 0], ["Pb", "1b", "1/3", "2/3", 0.3345], ["Pb", "1c", "2/3", "1/3", 0.6543], ["Zr", "1a", 0, 0, 0.535], ["Zr", "1b", "1/3", "2/3", 0.88], ["Ti", "1c", "2/3", "1/3", 0.2056], ["O", "3d", 0.1593, 0.8407, 0.7409], ["O", "3d", 0.4997, 0.5003, 0.0823], ["O", "3d", 0.8225, 0.1775, 0.3996]], "relaxed_in": "r²SCAN", "starting_structure": "a calculated one from the Materials Project"}, "ground_state": {"method": "r²SCAN", "program": "dft", "energy_above_hull_meV_per_atom": 36, "magnetic_order": "none"}, "notes_on_the_results": {"notes": ["The remaining notes are on the crystal's structure and ground state.", "Another structure of this formula, one from the Materials Project in space group Cm, lies 9 meV per atom below the crystal."]}, "run_times": {"this_property": ["r²SCAN single point with electric field gradients (15 atoms, 240 k-points): 18 s on 4 vCPUs (AMD EPYC)."]}}